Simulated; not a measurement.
{"formula": "Cs2DyTmSe4", "space_group": "P2/m", "property": "orbital make-up of the electronic states", "method": {"name": "r²SCAN+rVV10, with Löwdin's projections of the states", "program": "our DFT code", "known_error": "In our tests on 61 crystals, our DFT code and VASP agreed within 0.05 eV on a centre and 1 point on a share nine times in ten, but another choice of orbitals often changes a share by 10 to 60% of itself, and typically moves a centre by 0.1 eV, or by 0.3 for an early metal's d and 0.7 for a metal's p."}, "notes": ["Our DFT code projects the states on free atoms' orbitals, made orthogonal by Löwdin's method, and our own script averages over energy, so counts and shares are approximate.", "A shell's centre is the mean energy of the middle 80% of its filled states, over all its element's atoms, and its marks are the means around their 10% and 90% points. Its count includes its share of the bonds, so a formally empty shell has one too.", "Energies are from the valence-band top, and states are counted down to −17 eV. A shell may have gaps between its marks, so its centre is a mean and needn't be a level. Weight in a distant band can pull a mark far out, and the centre too.", "The shares of the highest filled and the lowest empty state are means over any states that are degenerate with them. Those within 0.3 eV can differ, since a flatter band nearby can outweigh that state.", "The rest of the states lies in shells that aren't named, such as most elements' outer s, or in no orbital, as between the atoms. Most metals' empty p shells aren't projected on, so their neighbours' counts and shares take in part of that weight.", "The empty d shell of Cs isn't projected on, so the other atoms' shares take in part of that weight.", "The d shells of Dy and Tm are wide enough to take in part of the neighbours' states, so their weight in the filled states can be too high.", "These states are calculated without spin–orbit coupling, which would split Cs 5p and Se 4p.", "The remaining notes are on the crystal's structure and ground state.", "Dy and Tm are calculated as trivalent, with their 4f electrons held in the core, so those moments and levels are left out. Their PAW files are pslibrary's, regenerated with an added f projector that was set by agreement with VASP.", "Tm's empty 4f level may really lie below the conduction band, and narrow the gap.", "The gap in r²SCAN+rVV10 is usually too narrow, unless a real 4f level lies inside it."], "structure": {"cell": {"a": 7.231, "b": 4.175, "c": 8.647, "beta": 106.18}, "sites": [["Cs", "1a", 0, 0, 0], ["Cs", "1e", 0.5, 0.5, 0], ["Dy", "1f", 0, 0.5, 0.5], ["Tm", "1g", 0.5, 0, 0.5], ["Se", "2m", 0.2316, 0, 0.686], ["Se", "2n", 0.2746, 0.5, 0.3152]], "relaxed_in": "r²SCAN+rVV10", "starting_structure": "a calculated one from the Alexandria database"}, "values": {"filled_shells": {"Cs 5p": {"electrons_per_atom": 6.0, "centre_eV": -8.39, "lower_mark_eV": -8.9, "upper_mark_eV": -8.1}, "Dy 5d": {"electrons_per_atom": 1.8, "centre_eV": null, "lower_mark_eV": null, "upper_mark_eV": -1.1}, "Tm 5d": {"electrons_per_atom": 1.8, "centre_eV": null, "lower_mark_eV": null, "upper_mark_eV": -1.1}, "Se 4p": {"electrons_per_atom": 4.9, "centre_eV": -1.56, "lower_mark_eV": -2.8, "upper_mark_eV": -0.6}}, "shares_within_0.3_eV_of_the_valence_band_top_percent": {"Se 4p": 95, "Dy 5d": 1, "Tm 5d": 1, "the rest": 3}, "shares_within_0.3_eV_of_the_conduction_band_bottom_percent": {"Dy 5d": 33, "Tm 5d": 28, "Se 4p": 6, "the rest": 33}, "shares_of_the_highest_filled_state_percent": {"Se 4p": 99, "the rest": 1}, "shares_of_the_lowest_empty_state_percent": {"Dy 5d": 34, "Tm 5d": 28, "Se 4p": 4, "the rest": 35}}, "ground_state": {"method": "r²SCAN+rVV10", "program": "our DFT code", "energy_above_hull_meV_per_atom": 2, "magnetic_order_without_4f_moments": "none"}, "notes_on_the_results": {"notes": ["Part of Dy 5d lies far down, among the s bands, which pull its lower mark down to −11.1 eV, and can pull its centre too, which comes out at −2.73 eV, so neither is given as a value.", "Part of Tm 5d lies far down, among the s bands, which pull its lower mark down to −11.5 eV, and can pull its centre too, which comes out at −2.84 eV, so neither is given as a value.", "The highest energy at which Cs 5p holds most of the states is −7.98 eV, and the next band begins 4.50 eV above that."]}, "run_times": {"this_property": ["Our DFT code, r²SCAN+rVV10 single point with density of states (8 atoms, 72 k-points, 728-point k-mesh for the density of states): 37 s on 16 vCPUs (Intel Xeon)."]}}